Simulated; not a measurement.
{"formula": "BS", "space_group": "P-3m1", "property": "relaxed structure and formation energy", "method": {"name": "r²SCAN+rVV10", "program": "dft", "known_error": "On layered crystals in our tests, it missed measured formation enthalpies by 0.08 eV per atom and volumes by 1.9% on average. Its competing phases and elements may have used any of our builds. Put on one zero, their energies agreed within 0.13 meV per atom in nine of ten, but about one magnetic run in fifty ended in another state."}, "notes": ["A learned potential took the relaxation's first steps, and DFT finished it. No distortion of lower symmetry was looked for, except any that an order of spins or orbitals brings, so the crystal may be unstable against one.", "The hull is built from a list of measured and predicted phases of these elements, in the same method. Most of those were relaxed by a learned potential and then loosely by DFT, which in a few left the potential's cell as it was.", "The gap in r²SCAN+rVV10 is typically 20 to 30% too narrow, by our tests."], "values": {"formation_energy_eV_per_atom": -0.484, "energy_above_hull_meV_per_atom": 0, "cohesive_energy_eV_per_atom": 5.17, "band_gap_eV": 2.3, "gap_is_direct": false, "least_direct_gap_eV": 3.44, "density_g_per_cm3": 2.56, "volume_Å3_per_atom": 13.92, "magnetic_order": "none", "dimensions_of_bonding": 2, "is_polar": false, "nearest_neighbours_Å": {"B–B": 1.7, "B–S": 1.95}, "neighbours": {"B": "1 B at 1.70 Å and 3 S at 1.95 Å", "S": "3 B at 1.95 Å"}, "lowest_mixture_of_other_formulas": [{"formula": "B2S3", "space_group": "P2_1/c", "share_of_atoms": 0.781, "formation_energy_eV_per_atom": -0.479, "structure_is_from": "Alexandria"}, {"formula": "B6S", "space_group": "Pmna", "share_of_atoms": 0.219, "formation_energy_eV_per_atom": -0.316, "structure_is_from": "our own calculations"}], "energy_above_that_mixture_meV_per_atom": -40}, "measured": ["Measured on BS (rhombohedral layered r-BS, R-3m): band gap 3.1 eV (powder, 300 K, UV-visible absorption spectroscopy)."], "structure": {"cell": {"a": 3.051, "c": 6.908}, "sites": [["B", "2c", 0, 0, 0.1229], ["S", "2d", "1/3", "2/3", 0.2437]], "relaxed_in": "r²SCAN+rVV10", "before_relaxation": {"source": "a calculated one from the Alexandria database", "space_group": "P-3m1", "cell": {"a": 3.057, "c": 7.921}, "sites": [["B", "2c", 0, 0, 0.1075], ["S", "2d", "1/3", "2/3", 0.2135]]}}, "notes_on_the_results": {"notes": ["Through its 3 S, B shares corners with 6 B (B–S–B 103°).", "The strongest bonds, judged by their lengths, form layers, and the shortest contact between those is S–S at 3.95 Å.", "The formation energy is relative to α-rhombohedral B and orthorhombic S₈.", "Another structure of this formula, one from our own calculations in space group C2/m, lies 5 meV per atom below the crystal, which counts as a tie, and its volume is about 2% larger.", "No moments survive from a start with parallel spins.", "The band gap is indirect, from A to a point near k = (0.33, 0, 0.13). The least direct gap lies at A. Here k is in the reciprocal axes of the conventional cell."]}, "run_times": {"relaxation_and_ground_state": ["The learned potential PET-MAD, first guess at the structure, which DFT may not use (4 atoms): 10 s on 4 vCPUs (AMD EPYC).", "r²SCAN+rVV10 single point (4 atoms, 144 k-points, spin-polarised): 6 s on 4 vCPUs (AMD EPYC).", "r²SCAN+rVV10 relaxation, 3 runs (4 atoms): from 6 s (243 k-points, 4 steps) to 9 s (144 k-points, 9 steps) on 4 vCPUs (AMD EPYC), summing to 22 s.", "r²SCAN+rVV10 single point with band energies, 2 runs (4 atoms, 243 k-points): 4 s (bands at 26 k-points) and 5 s (bands at 140 k-points) on 4 vCPUs (AMD EPYC).", "Together these used 3.1 vCPU-minutes."]}}